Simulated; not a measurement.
{"formula": "Ba3Mn2HfO9", "space_group": "P6_3/mmc", "property": "phonon spectrum", "method": {"name": "harmonic phonons by finite displacements in r²SCAN+U", "program": "The DFT code for the forces and phonopy 4.13 for the interpolation, with our own scripts for the force constants and sums", "known_error": "In our tests of r²SCAN on magnetic insulators, mostly with a U, the highest optical frequency at Γ, without any longitudinal shift, was typically 1% from the measured one and at worst 35% (17 crystals), and the entropy, which lacks the spins' part, up to 22% too low (4)."}, "notes": ["The force constants are from frozen waves at 4 distinct wavevectors, on a superlattice that is at least 11 Å across.", "The LO–TO splitting is from Born charges and ε∞ found by perturbation theory with PBEsol+U, on the crystal as relaxed in PBEsol+U, with a U of 3.9 eV on Mn, so the longitudinal modes and the highest frequency are less sure than the rest.", "The sums over the modes are given whether or not the crystal survives to each temperature, and leave out anharmonicity, thermal expansion and the spins' part.", "An instability between the calculated wavevectors could be missed, as could a weak one to a uniform strain.", "The Debye temperature is that of a Debye spectrum with the same mean frequency, and can lie far from the usual one, which rests on the sound waves.", "The dispersion's lines are in the reciprocal axes of the conventional cell, and run from Γ up to the wave that doubles the primitive cell. A point with * is interpolated, which is least sure for the lowest branches, and can make a real mode imaginary. At ζ = 0 the longitudinal modes have their shift for that direction.", "The values leave out spin–orbit coupling.", "The remaining notes are on the crystal's structure and ground state.", "In our tests on oxides, the gap in r²SCAN with a U missed measured ones by 0.5 eV on average, and was about as often too wide as too narrow.", "r²SCAN+U can choose the wrong magnetic order, or give one to a crystal that really has none."], "structure": {"cell": {"a": 5.73, "c": 14.01}, "sites": [["Ba", "2b", 0, 0, 0.25], ["Ba", "4f", "1/3", "2/3", 0.0947], ["Mn", "4f", "1/3", "2/3", 0.6588], ["Hf", "2a", 0, 0, 0], ["O", "6h", 0.522, 0.044, 0.25], ["O", "12k", 0.172, 0.344, 0.5845]], "relaxed_in": "r²SCAN+U (U = 1.7 eV on Mn)", "starting_structure": "a guess, made by putting other elements into another crystal's structure, and relaxing or resizing it with learned potentials"}, "values": {"has_imaginary_modes": false, "highest_frequency_cm-1": 788, "optical_frequencies_at_gamma_cm-1": [63, 63, 80, 80, 88, 90, 94, 98, 107, 107, 109, 109, 123, 123, 129, 137, 141, 141, 141, 141, 151, 153, 153, 153, 176, 176, 198, 201, 201, 213, 213, 216, 216, 216, 224, 224, 251, 251, 257, 273, 291, 312, 312, 326, 326, 326, 326, 339, 339, 348, 359, 369, 379, 379, 380, 380, 410, 433, 433, 434, 434, 441, 441, 442, 443, 443, 456, 472, 524, 524, 531, 531, 534, 534, 547, 547, 563, 563, 569, 569, 604, 623, 623, 645, 728, 782, 788], "frequencies_at_zone_boundary_cm-1": {"A": [39, 39, 39, 39, 71, 71, 93, 93, 93, 93, 95, 95, 102, 102, 119, 119, 119, 119, 140, 140, 140, 140, 148, 148, 165, 165, 165, 165, 166, 166, 211, 211, 211, 211, 231, 231, 235, 235, 243, 243, 243, 243, 285, 285, 315, 315, 315, 315, 335, 335, 335, 335, 365, 365, 380, 380, 380, 380, 409, 409, 434, 434, 434, 434, 442, 442, 442, 442, 450, 450, 526, 526, 526, 526, 541, 541, 541, 541, 566, 566, 566, 566, 603, 603, 623, 623, 723, 723, 785, 785], "M": [76, 77, 78, 82, 86, 94, 94, 96, 101, 102, 105, 106, 107, 108, 109, 117, 134, 134, 140, 141, 145, 146, 166, 166, 171, 172, 179, 201, 202, 207, 212, 212, 221, 225, 226, 249, 257, 260, 266, 268, 271, 282, 306, 306, 312, 317, 318, 318, 319, 325, 334, 346, 347, 356, 359, 368, 383, 392, 392, 403, 427, 431, 432, 438, 440, 442, 443, 461, 471, 472, 474, 478, 524, 526, 529, 530, 534, 542, 567, 569, 570, 573, 589, 592, 645, 656, 703, 705, 761, 774], "L": [76, 76, 80, 80, 89, 89, 99, 99, 101, 101, 104, 104, 107, 107, 112, 112, 134, 134, 138, 138, 151, 151, 160, 160, 173, 173, 190, 190, 206, 206, 222, 222, 227, 227, 230, 230, 235, 235, 285, 285, 290, 290, 294, 294, 300, 300, 324, 324, 334, 334, 341, 341, 349, 349, 362, 362, 380, 380, 409, 409, 430, 430, 432, 432, 442, 442, 446, 446, 472, 472, 478, 478, 526, 526, 529, 529, 537, 537, 570, 570, 571, 571, 590, 590, 651, 651, 703, 703, 768, 768]}, "dispersion_cm-1": {"(ζ, 0, 0)": {"ζ = 0": [0, 0, 0, 63, 63, 80, 80, 88, 90, 94, 98, 107, 107, 109, 109, 123, 123, 129, 137, 141, 141, 141, 151, 153, 153, 153, 154, 176, 176, 198, 201, 201, 213, 216, 216, 216, 224, 224, 234, 251, 257, 273, 289, 291, 312, 312, 326, 326, 326, 339, 339, 344, 348, 359, 369, 379, 379, 380, 380, 410, 433, 433, 434, 434, 441, 441, 442, 443, 449, 456, 472, 524, 531, 531, 534, 534, 543, 547, 563, 563, 569, 569, 604, 623, 623, 645, 678, 728, 782, 788], "ζ = 1/4*": [53, 56, 76, 79, 79, 86, 87, 92, 96, 101, 108, 108, 108, 109, 115, 117, 119, 132, 138, 140, 141, 142, 146, 154, 164, 171, 180, 186, 192, 203, 203, 203, 206, 217, 232, 235, 239, 245, 246, 252, 270, 287, 289, 304, 305, 315, 321, 329, 329, 329, 338, 342, 344, 349, 369, 370, 377, 388, 396, 403, 433, 433, 433, 436, 441, 441, 442, 449, 462, 464, 472, 499, 524, 530, 531, 541, 543, 546, 551, 554, 565, 571, 608, 612, 630, 654, 689, 716, 772, 782], "ζ = 1/2": [76, 77, 78, 82, 86, 94, 94, 96, 101, 102, 105, 106, 107, 108, 109, 117, 134, 134, 140, 141, 145, 146, 166, 166, 171, 172, 179, 201, 202, 207, 212, 212, 221, 225, 226, 249, 257, 260, 266, 268, 271, 282, 306, 306, 312, 317, 318, 318, 319, 325, 334, 346, 347, 356, 359, 368, 383, 392, 392, 403, 427, 431, 432, 438, 440, 442, 443, 461, 471, 472, 474, 478, 524, 526, 529, 530, 534, 542, 567, 569, 570, 573, 589, 592, 645, 656, 703, 705, 761, 774]}, "(ζ, ζ, 0)": {"ζ = 0": [0, 0, 0, 63, 63, 80, 80, 88, 90, 94, 98, 107, 107, 109, 109, 123, 123, 129, 137, 141, 141, 141, 151, 153, 153, 153, 154, 176, 176, 198, 201, 201, 213, 216, 216, 216, 224, 224, 234, 251, 257, 273, 289, 291, 312, 312, 326, 326, 326, 339, 339, 344, 348, 359, 369, 379, 379, 380, 380, 410, 433, 433, 434, 434, 441, 441, 442, 443, 449, 456, 472, 524, 531, 531, 534, 534, 543, 547, 563, 563, 569, 569, 604, 623, 623, 645, 678, 728, 782, 788], "ζ = 1/3*": [77, 77, 78, 78, 87, 87, 95, 100, 100, 101, 101, 109, 115, 115, 119, 119, 122, 132, 137, 144, 144, 168, 168, 168, 183, 183, 193, 209, 210, 210, 213, 213, 214, 214, 215, 239, 261, 261, 261, 294, 294, 294, 294, 300, 300, 305, 305, 324, 327, 327, 344, 353, 353, 354, 363, 365, 379, 379, 401, 401, 427, 435, 435, 437, 444, 444, 447, 447, 469, 471, 471, 473, 525, 533, 534, 538, 547, 547, 548, 548, 573, 573, 587, 587, 654, 654, 707, 707, 756, 767], "ζ = 1/2": [76, 77, 78, 82, 86, 94, 94, 96, 101, 102, 105, 106, 107, 108, 109, 117, 134, 134, 140, 141, 145, 146, 166, 166, 171, 172, 179, 201, 202, 207, 212, 212, 221, 225, 226, 249, 257, 260, 266, 268, 271, 282, 306, 306, 312, 317, 318, 318, 319, 325, 334, 346, 347, 356, 359, 368, 383, 392, 392, 403, 427, 431, 432, 438, 440, 442, 443, 461, 471, 472, 474, 478, 524, 526, 529, 530, 534, 542, 567, 569, 570, 573, 589, 592, 645, 656, 703, 705, 761, 774]}, "(0, 0, ζ)": {"ζ = 0": [0, 0, 0, 63, 63, 80, 80, 88, 93, 94, 98, 107, 107, 109, 109, 123, 123, 129, 141, 141, 141, 141, 148, 151, 153, 153, 153, 176, 176, 198, 201, 201, 213, 213, 216, 216, 224, 224, 250, 251, 251, 257, 273, 291, 312, 312, 326, 326, 326, 326, 339, 339, 359, 369, 379, 379, 380, 380, 408, 410, 433, 433, 434, 434, 441, 441, 442, 443, 443, 456, 524, 524, 531, 531, 534, 534, 547, 547, 563, 563, 569, 569, 594, 604, 623, 623, 703, 728, 782, 788], "ζ = 1/4*": [20, 20, 38, 55, 55, 85, 85, 86, 94, 95, 98, 100, 100, 114, 114, 119, 122, 122, 141, 141, 141, 141, 148, 150, 155, 157, 157, 173, 173, 181, 212, 212, 212, 212, 212, 218, 232, 232, 245, 249, 249, 250, 278, 289, 313, 313, 321, 321, 331, 331, 338, 338, 361, 368, 380, 380, 380, 380, 408, 410, 433, 433, 434, 434, 441, 441, 442, 442, 445, 454, 525, 525, 529, 529, 537, 537, 545, 545, 564, 564, 568, 568, 598, 604, 623, 623, 710, 728, 783, 787], "ζ = 1/2": [39, 39, 39, 39, 71, 71, 93, 93, 93, 93, 95, 95, 102, 102, 119, 119, 119, 119, 140, 140, 140, 140, 148, 148, 165, 165, 165, 165, 166, 166, 211, 211, 211, 211, 231, 231, 235, 235, 243, 243, 243, 243, 285, 285, 315, 315, 315, 315, 335, 335, 335, 335, 365, 365, 380, 380, 380, 380, 409, 409, 434, 434, 434, 434, 442, 442, 442, 442, 450, 450, 526, 526, 526, 526, 541, 541, 541, 541, 566, 566, 566, 566, 603, 603, 623, 623, 723, 723, 785, 785]}}, "density_of_states": {"bin_width_cm-1": 40, "percent_of_modes": [0, 4, 14, 8, 6, 8, 4, 7, 8, 5, 7, 7, 1, 8, 4, 2, 2, 2, 0, 2]}, "mean_frequency_cm-1": 324, "mean_frequency_by_element_cm-1": {"Ba": 109, "Mn": 340, "Hf": 165, "O": 410}, "debye_temperature_of_the_mean_frequency_K": 622, "widest_gap_cm-1": 28, "branch_groups": [{"branches": 60, "range_cm-1": [0, 410], "kinetic_energy_percent": {"O": 47, "Ba": 30, "Mn": 14}}, {"branches": 22, "range_cm-1": [427, 575], "kinetic_energy_percent": {"O": 85, "Mn": 15}}, {"branches": 4, "range_cm-1": [586, 657], "kinetic_energy_percent": {"O": 89}}, {"branches": 2, "range_cm-1": [678, 728], "kinetic_energy_percent": {"O": 95}}, {"branches": 2, "range_cm-1": [756, 788], "kinetic_energy_percent": {"O": 96}}], "zero_point_energy_meV_per_atom": 60.3, "vibrational_free_energy_meV_per_atom": {"50 K": 60, "100 K": 58, "200 K": 48, "298 K": 29, "600 K": -64, "1000 K": -245}, "vibrational_entropy_J_per_K_mol_atoms": {"50 K": 1.6, "100 K": 5.7, "200 K": 14.4, "298 K": 21.6, "600 K": 36.9, "1000 K": 49.2}, "isochoric_heat_capacity_J_per_K_mol_atoms": {"50 K": 3.6, "100 K": 8.9, "200 K": 16.2, "298 K": 19.8, "600 K": 23.4, "1000 K": 24.4}, "isochoric_specific_heat_at_298_K_J_per_g_K": 0.353, "mean_on_site_force_constant_N_per_m": {"Ba": 110, "Mn": 436, "Hf": 354, "O": 183}, "rms_displacement_along_one_axis_at_298_K_Å": {"Ba": 0.076, "Mn": 0.053, "Hf": 0.053, "O": 0.077}, "rms_displacement_along_one_axis_at_0_K_Å": {"Ba": 0.035, "Mn": 0.034, "Hf": 0.026, "O": 0.056}, "rms_displacement_by_axis_at_298_K_Å": {"Ba": {"c": 0.082, "perpendicular to c": 0.072}, "Mn": {"c": 0.052, "perpendicular to c": 0.054}, "Hf": {"c": 0.052, "perpendicular to c": 0.054}, "O": {"c": 0.077, "perpendicular to c": 0.078}}}, "ground_state": {"method": "r²SCAN+U", "program": "dft", "energy_above_hull_meV_per_atom": 3, "magnetic_order": "antiferromagnetic"}, "notes_on_the_results": {"notes": ["The optical frequencies at Γ are without the shift of the longitudinal modes, which takes none above the highest.", "The zone's boundary is listed only where a wave doubles the cell. The softest mode there has 51% of its kinetic energy on Ba, 23% on Hf, 16% on O and 11% on Mn, and moves the atoms mostly perpendicular to c.", "The forces are those of its calculated antiferromagnetic order at 0 K."]}, "run_times": {"this_property": ["r²SCAN+U single point, 50 runs (spin-polarised): from 31 s (30 atoms, 72 k-points) to 2.3 min (60 atoms, 36 k-points) on 16 vCPUs (AMD EPYC), summing to 75 min.", "PBEsol+U single point (30 atoms, 32 k-points, spin-polarised): 29 s on 4 vCPUs (AMD EPYC).", "PBEsol+U single point (30 atoms, 147 k-points, spin-polarised): 17 s on 16 vCPUs (AMD EPYC).", "PBEsol+U relaxation (30 atoms, 32 k-points, spin-polarised, 7 steps): 22 s on 16 vCPUs (AMD EPYC).", "PBEsol+U single point with band energies, 2 runs (30 atoms, 147 k-points, spin-polarised): 26 s (bands at 17 k-points) and 44 s (bands at 39 k-points) on 16 vCPUs (AMD EPYC).", "PBEsol+U DFPT permittivity and Born charges with their ground state (30 atoms, 50 k-points, further k-points of its own for the field's response, spin-polarised): 83 s on 16 vCPUs (AMD EPYC).", "phonopy, phonon spectrum and thermal properties from given force constants (30 atoms): 8 s on 4 vCPUs (AMD EPYC).", "phonopy, phonon density of states from given force constants (30 atoms): 4 s on 4 vCPUs (AMD EPYC).", "phonopy, phonon dispersion from given force constants (30 atoms): 3 s on 4 vCPUs (AMD EPYC).", "Together these used 21 vCPU-hours."]}}